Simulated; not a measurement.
{"formula": "ZnGe(PO4)2", "space_group": "C2/m", "property": "electric field gradients and quadrupole couplings", "method": {"name": "r²SCAN", "program": "dft", "known_error": "In our tests on 74 crystals, 83 quadrupole couplings of various elements lay typically 10% from the measured ones, and within 25% four times in five, though small ones can be far off."}, "notes": ["The gradients are for atoms at rest. Vzz is the tensor's principal value of largest size. A coupling is the size of eQVzz/h, for the isotope's tabulated quadrupole moment Q (Stone, IAEA, INDC(NDS)-0833, 2021). A site's number counts its element's sites in the structure's order.", "The remaining notes are on the crystal's structure and ground state.", "The gap in r²SCAN is typically 20 to 30% too narrow, by our tests."], "structure": {"cell": {"a": 7.712, "b": 5.146, "c": 6.493, "beta": 93.41}, "sites": [["Zn", "2a", 0, 0, 0], ["Ge", "2c", 0, 0, 0.5], ["P", "4i", 0.3428, 0, 0.2716], ["O", "4i", 0.2322, 0, 0.4594], ["O", "4i", 0.2429, 0, 0.0668], ["O", "8j", 0.0374, 0.2541, 0.7135]], "relaxed_in": "r²SCAN", "starting_structure": "a calculated one, made by putting other elements into a structure from the Materials Project or the Crystallography Open Database and relaxing it with the learned potential PET-OMat"}, "values": {"sites": {"Zn": {"Vzz_1e21_V_per_m2": -12.7, "asymmetry": 0.33, "Vzz_axis": "towards a neighbouring O", "isotope": "67Zn", "quadrupole_coupling_size_MHz": 37.4, "highest_NQR_line_MHz": 11.0}, "Ge": {"Vzz_1e21_V_per_m2": -6.03, "asymmetry": 0.27, "isotope": "73Ge", "quadrupole_coupling_size_MHz": 28.6, "highest_NQR_line_MHz": 4.74}, "P": {"Vzz_1e21_V_per_m2": -2.69, "asymmetry": 0.11}, "O1": {"Vzz_1e21_V_per_m2": 13.0, "asymmetry": 0.48, "isotope": "17O", "quadrupole_coupling_size_MHz": 8.05, "highest_NQR_line_MHz": 2.32}, "O2": {"Vzz_1e21_V_per_m2": 10.1, "asymmetry": 0.58, "isotope": "17O", "quadrupole_coupling_size_MHz": 6.26, "highest_NQR_line_MHz": 1.78}, "O3": {"Vzz_1e21_V_per_m2": 11.3, "asymmetry": 0.76, "isotope": "17O", "quadrupole_coupling_size_MHz": 7.02, "highest_NQR_line_MHz": 1.93}}}, "ground_state": {"method": "r²SCAN", "program": "dft", "energy_above_hull_meV_per_atom": 23, "magnetic_order": "none"}, "run_times": {"this_property": ["r²SCAN single point with electric field gradients (12 atoms, 294 k-points): 13 s on 4 vCPUs (AMD EPYC)."]}}